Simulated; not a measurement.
{"formula": "Be(H2PO2)2", "space_group": "P4_12_12", "property": "band gap under pressure", "method": {"name": "r²SCAN+rVV10, from cells of slightly less and more volume with the shape and atoms relaxed, at 0 K", "program": "dft", "known_error": "In our tests of r²SCAN on nine mostly stiff crystals without moments, the gap's dE/d ln V was on average 1.0 eV from the measured one and its dE/dP 7 meV per GPa, though a soft crystal's error per GPa can be many times that."}, "notes": ["Its molecules, chains or layers are only weakly bound to one another, so the modulus, and any slope per GPa, is rough.", "The remaining notes are on the crystal's structure and ground state.", "The gap in r²SCAN+rVV10 is typically 20 to 30% too narrow, by our tests."], "values": {"gap_slope_with_pressure_meV_per_GPa": -84.7, "gap_slope_with_log_volume_eV": 1.88, "least_direct_gap_slope_with_log_volume_eV": 1.88, "hydrostatic_bulk_modulus_GPa": 22.3}, "structure": {"cell": {"a": 4.998, "c": 19.024}, "sites": [["Be", "4a", 0.01, 0.01, 0], ["H", "8b", 0.0075, 0.1623, 0.1851], ["H", "8b", 0.018, 0.4378, 0.3543], ["P", "8b", 0.0036, 0.4411, 0.1752], ["O", "8b", 0.0565, 0.2197, 0.9362], ["O", "8b", 0.0617, 0.7113, 0.9715]], "relaxed_in": "r²SCAN+rVV10", "starting_structure": "a measured one from the Crystallography Open Database"}, "ground_state": {"method": "r²SCAN+rVV10", "program": "dft", "energy_above_hull_meV_per_atom": 32, "band_gap_eV": 6.43, "magnetic_order": "none"}, "notes_on_the_results": {"notes": ["With 2% less and more volume (steps of 0.02 in ln V), and the shape and atoms relaxed, the pressure changes by +0.48 and −0.41 GPa, which is a bulk modulus of 22.3 GPa. Each 1% of volume changes a by 0.17% and c by 0.67%.", "The r²SCAN+rVV10 gap changes by −40 meV when squeezed and by +35 meV when stretched, so dE/d ln V is 1.88 eV and dE/dP is −84.7 meV per GPa.", "The gap stays direct, so the least direct gap has nearly the same slope.", "The remaining notes are on the crystal's structure and ground state.", "Its volume ends 6% smaller than in the measured structure from which it began. The calculation leaves out thermal and zero-point expansion."]}, "run_times": {"this_property": ["r²SCAN+rVV10 relaxation in a fixed cell, 5 runs (44 atoms, 98 k-points): from 23 s (1 step) to 38 s (6 steps) on 16 vCPUs (AMD EPYC), summing to 2.5 min.", "r²SCAN+rVV10 single point with band energies, 3 runs (44 atoms, 32 k-points, bands at 20 k-points): 13 to 17 s each on 16 vCPUs (AMD EPYC), summing to 45 s.", "Together these used 52 vCPU-minutes."]}}